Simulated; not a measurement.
{"formula": "Cs2AgCeCl6", "space_group": "Fm-3m", "property": "magnetic ground state among collinear orders", "method": {"name": "r²SCAN+U (U = 1 eV on Ce)", "program": "dft", "known_error": "On oxides and halides of Ce and uranium we have tested it on only two measured magnets, which are too few to give its error."}, "notes": ["The moments are spins alone, and a site's is that within a sphere whose radius is about 0.4 of its atom's shortest bond.", "In our tests on UO₂, CeO₂ and CeF₃, the gap in r²SCAN+U was about 1 to 3 eV too narrow (against the measured gaps in Chen and Kaltsoyannis, J. Phys. Chem. C 126, 11426, 2022; Lukens et al., Chemical Science, 2023; and Itoh et al., Journal of Luminescence, 2009)."], "caution": "Some of these results are doubtful; see the notes after them.", "values": {"magnetic_order": "ferromagnetic", "kind_of_order_is_decided_in_this_method": false, "net_moment_μB_per_formula_unit": 1.0, "magnetisation_T": 0.036, "site_moments_μB": {"Ce": 0.99}, "list_of_orders": [{"order": "spins opposed in half of the Ce–Ce pairs at 7.73 Å", "energy_meV_per_magnetic_atom": -0.1}, {"order": "spins opposed in 2/3 of the Ce–Ce pairs at 7.73 Å", "energy_meV_per_magnetic_atom": -0.1}, {"order": "parallel spins", "energy_meV_per_magnetic_atom": 0}, {"order": "no moments", "energy_meV_per_magnetic_atom": 978}]}, "structure": {"cell": {"a": 10.932}, "sites": [["Cs", "8c", 0.25, 0.25, 0.25], ["Ag", "4a", 0, 0, 0], ["Ce", "4b", 0.5, 0.5, 0.5], ["Cl", "24e", 0.249, 0, 0]], "relaxed_in": "r²SCAN+U (U = 1 eV on Ce)", "starting_structure": "a calculated one from the Materials Project"}, "ground_state": {"method": "r²SCAN+U", "program": "dft", "energy_above_hull_meV_per_atom": 4}, "notes_on_the_results": {"notes": ["By their coarse meshes of k-points, the list's energies can be several meV off.", "The magnetic order is undecided, since the lowest states are too close to rank with confidence. One of them has opposed spins and no net moment, and the values are for another. The spins lie 7.7 Å or more apart and hardly couple, so they would be paramagnetic at all but the lowest temperatures.", "No state is clearly lower than this one, of those found from four collinear starts. The list's distances and energies, per Ce, are from rougher runs with fewer k-points, on the structure relaxed from parallel spins. With the full k-points, and relaxed only where that promised a gain, the best other state lies 0.1 meV per Ce lower. That is so slight that parallel spins are shown by convention. In the list, the state at +978 is a metal.", "The electrons with a U may settle in several states, and this is the lowest that a search found in this cell. The moment on Ce is the spin alone, without the orbital moment, which opposes the spin and is usually larger. A run that starts from free atoms' orbitals, with high parallel spins, ends instead in a metal. That lies 76 meV per atom above the lowest state that a search of the orbitals finds, with both on a starting guess that a learned potential had relaxed and DFT hadn't."]}}